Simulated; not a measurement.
{"property": "XPS core-level shifts at a defect", "host": "β-Si₃N₄", "formula": "Si3N4", "space_group": "P6_3/m", "defect": "Al on a site of Si next to an interstitial O", "symbol": "Al_Si–O_i(-1)", "charge": -1, "series": ["Core-level shifts of O in β-Si₃N₄", "Core-level shifts of Al in β-Si₃N₄", "Core-level shifts of the host's atoms around a guest on a site of Si next to an interstitial O in β-Si₃N₄"], "method": "Every value is calculated by DFT, and not measured, in the plane-wave PAW program VASP 6.6.1. The cell has 168 sites, on a lattice from r²SCAN in our DFT code, with one mean-value k-point, a cutoff of 410 eV and the PAW files Al_GW, N, O and Si_GW. The start is the lowest state of this charge in an earlier search of many sites, shapes and spins, in r²SCAN and HSE06. Its relaxation is in the meta-GGA r²SCAN, as a closed shell. That state's bonds, charges and core levels are used to choose at most three atoms, within 5.5 Å of the defect. On that structure, r²SCAN, the screened hybrid HSE06 and the GGA PBEsol give each one's binding energy as the difference of two total energies (ΔSCF), without and with a whole core hole. Its electron leaves the cell, the valence electrons relax, and the atoms and the other core electrons are held. The hole has no spin, and there is no spin–orbit coupling. Such an energy holds a constant of the PAW file, so only its shift is given, from a reference in the same supercell. Our own code aligns each cell with the perfect one by its far atoms' core levels, and takes out the potential of a charged defect's images, as Kumagai and Oba's point charges (Phys. Rev. B 89, 195205) in the crystal's calculated static permittivity. Bader charges are from critic2, with the smooth valence density summed in the whole density's basins, so they can differ from all-electron ones. The warm-ups start from neutral atoms' density, which in a charged cell draws a harmless warning from VASP's mixer (BRMIX).", "definitions": "A positive shift is to a higher binding energy. It's that between two peaks of one sample, with one Fermi level, in the limit of few defects. A defect that moves the Fermi level also moves all the peaks together, which isn't counted. A charged defect's own potential is counted, with no screening by free carriers or by a nearby defect of the other sign. The initial-state part is from the Kohn–Sham core level in the ground state, and the screening part is the rest, which is negative where the electrons screen the hole better than at the reference. The final state is the one that an SCF with a closed shell reached, and there are no satellites, widths or intensities. Few atoms lie beside a dilute defect, so a shift doesn't show that its peak could be seen. A small v is a vacancy.", "lab_check": "This method missed its lab check, whose mark was a mean miss of 25%. On 36 shifts of a host's atom with one or two known bonds changed, r²SCAN's mean miss was 0.63 eV, or 56% of the measured shifts' mean size (59% in HSE06 and 52% in PBEsol). Of the 34 that were measured at 0.3 eV or more, it gave 33 the right sign and 1 almost no shift, but it gave the smaller shift of Si–H in silicon the wrong sign. All are lines of O, C, Si, Ge or As, so no metal's line was checked, and none was measured at a lone defect in a bulk crystal. They are of the same bond at a surface, at an interface or in a film, where its strain, screening and charge differ. Our shift was too large in 13 of the 14 where our defect was charged (mostly O–H), and too small in 15 of the 22 where it was neutral. On 6 shifts between two forms of a guest, mostly in heavily doped or implanted samples, r²SCAN's mean miss was 2.55 eV (89%), with every sign right. Most of that miss is from two shifts in SiO₂ between forms of opposite charge, which it made about 2.5 times too large.", "known_error": "In our tests in r²SCAN, a cell about twice as large moved 35 shifts at 16 charged defects by a mean 0.02 eV (1.5% of their mean size) and at most 0.08, and 12 shifts at 6 neutral ones by a mean 0.04 eV (6%) and at most 0.15, at a deep defect in silicon. A cutoff of 600 eV with harder PAW files for the light elements moved 20 shifts by a mean 0.01 eV (0.7%). Like atoms' core levels in the perfect cells differ by up to 0.04 eV, and mostly by under 0.01, so a shift of under 0.1 eV means little. Searching 61 defects again, with three times the random moves, found a lower state at 7 of their 183 stable charges (4%).", "notes": ["In our tests on a few gas molecules, the frozen core of this PAW file for Al put two Al 2p shifts a mean 0.15 eV (12%) off all-electron ΔSCF's in PySCF."], "lines": [{"line": "O 1s", "atom": "O1", "which": "the defect's own O", "neighbours_in_r²SCAN": "1 N at 1.51 Å and 1 Al at 1.88 Å", "Bader_charge_in_r²SCAN_e": -0.87, "against": "the line of O_N(+1) in the same crystal", "shift_eV": {"r²SCAN": -3.72, "HSE06": -3.64, "PBEsol": -3.56}, "agreement_between_methods": "The three methods agree on the sign. They span 0.16 eV, or 4% of their mean size.", "parts_in_r²SCAN_eV": {"initial_state": -3.53, "screening": -0.19}, "alignment_and_images_included_in_r²SCAN_eV": -0.83, "reference_sites_in_r²SCAN": [{"neighbours": "3 Si at 1.80 Å", "Bader_charge_e": -1.69}]}, {"line": "Al 2p", "atom": "Al2", "which": "the defect's own Al", "neighbours_in_r²SCAN": "4 N at 1.84 to 1.95 Å and 1 O at 1.88 Å", "Bader_charge_in_r²SCAN_e": 2.45, "against": "the line of Al_Si(-1) in the same crystal", "shift_eV": {"r²SCAN": 0.29, "HSE06": 0.29, "PBEsol": 0.23}, "agreement_between_methods": "The three methods agree on the sign. They span 0.06 eV, or 22% of their mean size.", "parts_in_r²SCAN_eV": {"initial_state": 0.28, "screening": 0.01}, "alignment_and_images_included_in_r²SCAN_eV": 0.04, "reference_sites_in_r²SCAN": [{"neighbours": "4 N at 1.83 Å", "Bader_charge_e": 2.42}]}, {"line": "N 1s", "atom": "N3", "which": "the N whose bonds the defect changes most, or one of several such, which is on or near a site of its own, 1.5 Å from the nearest part of the defect", "neighbours_in_r²SCAN": "1 O at 1.51 Å, 2 Si at 1.74 Å and 1 Al at 1.95 Å", "Bader_charge_in_r²SCAN_e": -1.58, "against": "the line of N on the same kind of site in the perfect crystal", "shift_eV": {"r²SCAN": 1.13, "HSE06": 1.13, "PBEsol": 1.13}, "shift_from_the_mean_line_of_all_its_sites_eV": {"r²SCAN": 1.23, "HSE06": 1.23, "PBEsol": 1.23}, "agreement_between_methods": "The three methods agree on the sign. They span 0.00 eV, or 0% of their mean size.", "parts_in_r²SCAN_eV": {"initial_state": 1.13, "screening": 0.0}, "alignment_and_images_included_in_r²SCAN_eV": -0.39, "reference_sites_in_r²SCAN": [{"is_this_atom's": true, "share": 0.75, "neighbours": "3 Si at 1.73 to 1.74 Å", "Bader_charge_e": -2.31, "shift_from_the_mean_eV": 0.1}, {"share": 0.25, "neighbours": "3 Si at 1.73 Å", "Bader_charge_e": -2.31, "shift_from_the_mean_eV": -0.3}]}], "structure_in_r²SCAN": {"shape": "One O lies between the sites, with 1 N at 1.51 Å and 1 Al at 1.88 Å. One Al lies on a 4-fold site of Si, with 4 N at 1.84 to 1.95 Å and 1 O at 1.88 Å. Those two atoms are 1.88 Å apart.", "largest_force_eV_per_Å": 0.03, "triplet_above_the_closed_shell_at_this_structure_and_k_point_eV": 4.35, "nearest_and_most_shifted_atoms": {"columns": "atom, x, y and z (Å from the defect's middle), Bader charge (e), and initial-state shift (eV; Al 2p, N 1s, O 1s and Si 2p) from its own site in the perfect crystal, or for one of the defect's own atoms from its reference", "rows": ["O1 -0.573 -0.744 0.000 -0.87 -3.53", "Al2 0.573 0.744 0.000 +2.45 +0.28", "N3 0.876 -1.181 -0.001 -1.58 +1.13", "N4 -0.121 1.334 -1.596 -2.31 -1.63", "N5 -0.121 1.334 1.596 -2.31 -1.63", "N6 2.332 1.387 0.001 -2.31 -1.35", "Si7 0.929 -2.040 1.515 +3.08 -0.37", "Si8 0.929 -2.040 -1.517 +3.08 -0.37", "N9 -0.453 -3.065 1.479 -2.31 -0.45", "N10 -0.453 -3.065 -1.481 -2.31 -0.45", "Si11 -1.272 -3.477 -0.001 +3.09 -0.28", "N12 -2.501 1.395 -0.002 -2.30 -0.50", "Si13 0.699 0.733 -2.925 +3.09 -0.77", "Si14 0.700 0.733 2.925 +3.09 -0.77", "Si15 -1.708 1.893 1.483 +3.08 -0.79", "Si16 -1.708 1.893 -1.486 +3.08 -0.79"]}, "references": {"Al_Si(-1)": "One Al lies on a 4-fold site of Si, with 4 N at 1.83 Å.", "O_N(+1)": "One O lies on a 3-fold site of N, with 3 Si at 1.80 Å. The site of N that holds O is of kind 2 of 2, which has 3 Si at 1.73 Å in the perfect crystal."}, "primitive_cell_Å": ["0.0000 0.0000 -2.9061", "3.8027 -6.5865 0.0000", "-7.6055 0.0000 0.0000"], "supercell_matrix": [[0, 2, 1], [0, 1, -1], [-4, -1, 0]], "nearest_image_Å": 13.2}, "run_times": ["r²SCAN relaxation in VASP, with core levels and a triplet's single point, 3 runs (168 to 169 atoms): 352 to 994 s each on 16 vCPUs (AMD EPYC).", "r²SCAN relaxation of the perfect cell in VASP, with core levels and Bader charges (168 atoms): 447 s on 16 vCPUs (AMD EPYC).", "r²SCAN single point in VASP, and its Bader charges in critic2, 4 runs (168 to 169 atoms): 220 to 279 s each on 16 vCPUs (AMD EPYC).", "r²SCAN single points without a core hole and with each, in VASP, from a semilocal warm-up, 4 runs (168 to 169 atoms): 317 to 740 s each on 16 vCPUs (AMD EPYC).", "HSE06 single point without a core hole, in VASP, from a semilocal warm-up, 4 runs (168 to 169 atoms): 680 to 950 s each on 16 vCPUs (AMD EPYC, Intel Xeon).", "HSE06 single point with a core hole, in VASP, from a semilocal warm-up, 7 runs (168 to 169 atoms): 684 to 1,160 s each on 16 vCPUs (AMD EPYC, Intel Xeon).", "PBEsol single points without a core hole and with each, in VASP, from a semilocal warm-up, 4 runs (168 to 169 atoms): 159 to 352 s each on 16 vCPUs (AMD EPYC, Intel Xeon).", "PBEsol single point without a core hole, in VASP, from a semilocal warm-up (168 atoms): 168 s on 16 vCPUs (AMD EPYC)."]}